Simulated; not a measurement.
{"formula": "Cd2AsCl", "space_group": "Pmma", "property": "spin–orbit splittings at the band edges", "method": {"name": "r²SCAN with spin–orbit coupling", "program": "dft", "known_error": "In our tests on 11 semiconductors with no atom heavier than tellurium, r²SCAN's split-off energies were typically 5% under the measured ones (in Carrier and Wei, arXiv:cond-mat/0403409), while its gaps are usually too narrow, and its spin splittings have had only one test against measurement (Sakano et al., arXiv:1205.3005)."}, "notes": ["The bands, and so the gap, were made self-consistent with spin–orbit coupling, with no atom moved.", "The crystal has an inversion, which with time reversal keeps every level twofold, so no band's spins are split.", "Coordinates of k are in the reciprocal axes of the conventional cell.", "The remaining notes are on the crystal's structure and ground state.", "The gap in r²SCAN+rVV10 is typically 20 to 30% too narrow, by our tests."], "structure": {"cell": {"a": 10.899, "b": 4.663, "c": 8.987}, "sites": [["Cd", "2a", 0, 0, 0], ["Cd", "2e", 0.25, 0, 0.3047], ["Cd", "4j", 0.079, 0.5, 0.7092], ["As", "4i", 0.0193, 0, 0.2797], ["Cl", "2f", 0.25, 0.5, 0.5008], ["Cl", "2f", 0.25, 0.5, 0.9234]], "relaxed_in": "r²SCAN+rVV10", "starting_structure": "a calculated one, made by putting other elements into a structure from the Materials Project or the Crystallography Open Database and relaxing it with the learned potential PET-OMat"}, "values": {"r²SCAN_gap_without_the_coupling_eV": 1.28, "r²SCAN_gap_with_the_coupling_eV": 1.29, "valence_top_at": "zone-boundary point k = (0, 0.5, 0)", "conduction_bottom_at": "Γ", "valence_spin_splitting_meV": 0, "valence_spin_splitting_coefficient_α_eV_Å": 0, "conduction_spin_splitting_meV": 0, "conduction_spin_splitting_coefficient_α_eV_Å": 0}, "ground_state": {"method": "r²SCAN+rVV10", "program": "dft", "energy_above_hull_meV_per_atom": 43, "magnetic_order": "none"}, "notes_on_the_results": {"notes": ["Without the coupling, neither edge is a threefold level that lies clear of the other bands, so no split-off energy is given."]}, "run_times": {"this_property": ["r²SCAN single point, 2 runs (16 atoms): 15 s (24 k-points) and 35 s (96 k-points) on 4 vCPUs (Intel Xeon).", "r²SCAN single point with band energies (16 atoms, 24 k-points, bands at 54 k-points): 7 s on 16 vCPUs (AMD EPYC).", "r²SCAN single point with band energies (16 atoms, 24 k-points, bands at 14 k-points): 25 s on 4 vCPUs (Intel Xeon).", "r²SCAN+SOC single point with band energies (16 atoms, 24 k-points, with a search for the band edges over many further k-points): 12 s on 16 vCPUs (AMD EPYC).", "Together these used 10 vCPU-minutes."]}}